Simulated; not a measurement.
{"formula": "Mn2SnS4", "space_group": "Cmmm", "property": "surface energy and band edges", "of": {"face": "(0 1 0)", "termination": "half a plane of SnS2, with Mn2S2 at 2.61 Å beneath it as cut"}, "method": {"name": "r²SCAN on a slab", "program": "dft", "known_error": "Magnets with a gap are untested, and on ten faces of other crystals ionisation energies were on average 0.8 eV too low in r²SCAN and 0.4 eV off in HSE06, and up to 1.7 and 1.1 too low."}, "notes": ["The slab was started in the crystal's magnetic order, and no other was tried at the face.", "The moments are sizes, for each element's outermost atoms, however deep those lie. Each is within a sphere whose radius is about 0.4 of its atom's shortest bond, so a change in that bond at the face changes the value by that alone.", "The cut leaves half of one plane on each side, and a face that ends in a whole plane can have very different values.", "The cut breaks 7.4 Mn–S (2.61 Å) and 3.7 Sn–S (2.55 Å) bonds per nm², for the two new faces together.", "The slab's atoms weren't shaken in DFT, so any distortion that orders the orbitals at the face may have been missed. In our tests with a U on six faces whose ions have a choice of orbitals, shaking lowered two surface energies, by 12 and 23%.", "The slab is bare and stoichiometric. A learned potential (PET-OMat) chose its cut and starting positions, from which r²SCAN relaxed it, with its middle held. A reconstruction may have been missed.", "The values leave out spin–orbit coupling.", "The remaining notes are on the crystal's structure and ground state.", "r²SCAN can choose the wrong magnetic order, or give one to a crystal that really has none."], "caution": "The crystal's structure or ground state is in some doubt; see the notes after the results.", "structure": {"cell": {"a": 7.361, "b": 10.434, "c": 3.666}, "sites": [["Mn", "4e", 0.25, 0.25, 0], ["Sn", "2c", 0.5, 0, 0.5], ["S", "4g", 0.2564, 0, 0], ["S", "4j", 0, 0.2559, 0.5]], "relaxed_in": "r²SCAN", "starting_structure": "a calculated one from the Materials Project", "slab": {"atoms": 56, "thickness_A": 20.9, "surface_cell": {"a": 3.67, "b": 14.72, "gamma": 90.0}}}, "values": {"surface_energy_J_per_m2": 0.4, "ionisation_energy_eV": 5.6, "electron_affinity_eV": 4.98, "gap_at_face_eV": 0.62, "tensile_surface_stress_averaged_over_directions_N_per_m": 1.3, "outer_atoms_move_out_from_slab_middle_A": {"Sn": -0.25, "S": 0.02}, "moment_within_spheres_of_topmost_atoms_μB": {"Mn": 4.3}, "their_moment_within_spheres_in_the_crystal_μB": {"Mn": 4.33}}, "ground_state": {"method": "r²SCAN", "program": "dft", "energy_above_hull_meV_per_atom": 19, "magnetic_order": "antiferromagnetic"}, "notes_on_the_results": {"notes": ["A calculation of the band edges in HSE06 failed.", "Another cut of this face gives 0.42 J/m², as the mean of its two sides.", "The remaining notes are on the crystal's structure and ground state.", "Without a U, the gap in r²SCAN of a compound with moments on an open d shell can be several times too narrow."]}, "run_times": {"this_property": ["The learned potential PET-OMat, first guess at the structure, which DFT may not use (7 atoms): 8 s on 4 vCPUs (Intel Xeon).", "The learned potential PET-OMat, screening and relaxations of candidate slabs, 3 runs (at most 96 atoms): from 51 s (1 face) to 5.2 min (13 faces) on 16 vCPUs (AMD EPYC), summing to 7.1 min.", "r²SCAN relaxation in a fixed cell, 10 runs (spin-polarised, cell with vacuum): from 35 s (21 atoms, 21 k-points, 5 steps) to 1.7 min (56 atoms, 12 k-points, 6 steps) on 16 vCPUs (AMD EPYC), summing to 11 min.", "r²SCAN single point, 18 runs (spin-polarised): from 10 s (14 atoms, 96 k-points) to 84 s (56 atoms, 16 k-points, cell with vacuum) on 16 vCPUs (AMD EPYC), summing to 12 min.", "r²SCAN single point, 3 runs (spin-polarised): from 18 s (7 atoms, 224 k-points) to 48 s (21 atoms, 15 k-points, cell with vacuum) on 4 vCPUs (AMD EPYC), summing to 93 s.", "r²SCAN single point with band energies, 5 runs (spin-polarised, cell with vacuum): from 68 s (42 atoms, 16 k-points, bands at 20 k-points) to 2.5 min (56 atoms, 16 k-points, bands at 20 k-points) on 16 vCPUs (AMD EPYC), summing to 9.2 min.", "r²SCAN single point with band energies, 2 runs (7 atoms, bands at 1 k-point, spin-polarised): 10 s (54 k-points) and 15 s (128 k-points) on 4 vCPUs (AMD EPYC).", "HSE06 single point with band energies (7 atoms, 54 k-points, bands at 4 k-points, spin-polarised): 22 s on 16 vCPUs (AMD EPYC).", "HSE06 single point, 4 runs (spin-polarised, cell with vacuum): from 9.6 min (21 atoms, 15 k-points) to 68 min (42 atoms, 9 k-points) on 16 vCPUs (AMD EPYC), summing to 2.7 h.", "HSE06 single point, unfinished (42 atoms, 10 k-points, spin-polarised, cell with vacuum): 5.0 h on 16 vCPUs (AMD EPYC).", "Together these used 134 vCPU-hours.", "These runs were for 5 cuts of its faces together."]}}